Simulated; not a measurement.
{"property": "migration barrier of a dopant or an impurity", "host": "YOF", "host_structure": "rhombohedral", "guest": "Au", "defect": "interstitial Au", "charge": 1, "unpaired_electrons": 0, "choice_of_charge": "A rough first look in r²SCAN tried the charges +3, +1 and −1. This one was taken as the lowest of those over part of the gap. It needn't be the stable one at a given Fermi level.", "definition": "The highest point of the lowest path that was found on which the guest can travel without end in at least one direction, counted from the defect's lowest form (a form is a relaxed local minimum), at a fixed charge and spin. As for diffusion in equilibrium, the path needn't pass through that form, though a guest that starts there has to get out of it first. The guest may take a host atom's site while that atom stays beside it (within 3.3 Å for the lowest form, unless the path has a lower one, and about 4.7 Å on the way, or 0.3 Å more in the larger cell). It leaves out the energy to form the defect, and any trapping at others.", "method": "Plane-wave PAW DFT in our DFT code, on the host's r²SCAN lattice, with the supercell fixed and all atoms free. Forms were relaxed from many starts and joined by climbing-image elastic bands, in r²SCAN at 420 eV, in 96 sites with one mean-value k-point. The search then went on from its low forms and hops in 288 sites with the Γ point. In all it took 100 relaxations and 59 bands in r²SCAN. r²SCAN's barrier is from single points on the deciding structures, at 520 eV with one mean-value k-point. HSE06's adds to each of those the change from r²SCAN to HSE06 in the 96-site cell, where both relaxed the forms and the bands. HSE06 had no search of its own. The barrier has no spin polarisation. Single points at 420 eV, with the searches' k-points, then tested the lowest form and the highest saddle against r²SCAN's triplet and, if that lay under 2.5 eV above, against a start with opposite spins. Warnings about magnetism can come from those. A charged cell has a uniform background, and no correction, which would nearly cancel in a barrier. There is no zero-point, thermal, spin–orbit or added dispersion term.", "known_errors": "Against measured barriers of interstitials, r²SCAN missed 13 in covalent semiconductors, mostly silicon, by 0.11 eV on average (at worst 0.75 too low); 5 of H, Li and He in TiO₂, SnO₂ and In₂O₃ by 0.42 eV on average (at worst 1.15 too low); and 10 loosely measured ones, most in nitrides, by 0.43 eV on average (at worst 1.15 too low). HSE06 did about as well. None was of a halogen or in HfO₂, ZrO₂ or Al₂O₃, and a measured barrier can include trapping or be along a harder direction. The search can miss a lower form or path. A second one, with other random starts and twice the effort, moved 3 of 97 barriers by over 0.1 eV. VASP, on the same structures, came within 0.02 eV of 18 r²SCAN barriers of closed-shell defects in hosts with a gap, on average, and 0.11 at worst.", "migration_barrier_eV": {"r2SCAN": 1.69, "HSE06": 1.73}, "r2SCAN_barrier_is_for_travel": "within the (0 0 1) plane", "directions": {"about": "These are r²SCAN's as relaxed, and those by extent count from form A. Directions and planes are in the conventional cell, and stand for their equivalents, which together may span more dimensions than one path does. All but the lowest had a lighter search, and so are upper bounds.", "r2SCAN_barriers_by_extent_of_travel_eV": {"within the (0 0 1) plane": 1.69, "in all three dimensions": 2.57}}, "path": {"about": "Structures and energies here are r²SCAN's as relaxed, before the final single points, and energies count from form A. A letter stands for all of a form's copies by symmetry, and a hop may be taken either way. Up to five of the lowest forms are listed, with those on the path. Other atoms than those named may lie well off their sites.", "forms": {"A": {"r2SCAN_energy_eV": 0.0, "is": "Au between the sites. Nearest to the guest are 2 O at 2.08 Å and 6 F at 2.52 Å."}, "B": {"r2SCAN_energy_eV": 0.84, "is": "Au between the sites. Nearest to the guest are 6 O at 2.40 to 2.41 Å, 2 F at 2.61 Å and 6 Y at 2.78 Å."}, "C": {"r2SCAN_energy_eV": 1.57, "is": "Au between the sites. Nearest to the guest are 2 O at 1.96 Å."}}, "hops": [{"hop": 1, "between": ["B", "C"], "largest_moves": "Au by 1.9 Å", "r2SCAN_energies_along_it_eV": [0.84, 0.99, 1.38, 1.69, 1.61, 1.57, 1.57], "is_the_highest": true}], "a_sequence_of_hops_that_repeats": [1, 1], "at_the_highest_saddle": "Nearest to the guest are 2 O at 2.07 Å, 2 O at 2.55 Å and 2 Y at 2.58 Å.", "r2SCAN_top_of_the_lowest_path_found_that_passes_through_A_as_relaxed_eV": 2.57}, "r2SCAN_as_relaxed_by_sites_in_the_supercell_eV": {"96": 1.64, "288": 1.69, "96, for the larger cell's form and saddle": 1.64}, "structures": {"about": "The cells are the host's r²SCAN ones. The atoms are those within 4.5 Å of the guest, in Å from it, as r²SCAN relaxed them. The saddle needn't lie beside the lowest form.", "space_group": "R-3m (166)", "conventional_cell_ang": [[3.796, 0.0, 0.0], [-1.898, 3.288, 0.0], [0.0, 0.0, 18.905]], "supercell_ang": [[15.185, 0.0, 0.0], [7.593, 13.151, 0.0], [0.0, 0.0, 18.905]], "lowest_form": ["Au 0.00 0.00 0.00", "O 0.00 0.00 2.08", "O 0.00 0.00 -2.08", "F -2.10 1.22 -0.68", "F -2.11 -1.21 0.68", "F 0.00 -2.43 -0.68", "F 2.11 1.21 -0.68", "F 0.01 2.43 0.68", "F 2.10 -1.22 0.68", "Y -2.03 -1.18 -1.76", "Y 2.04 -1.17 -1.76", "Y 0.00 2.35 -1.76", "Y 0.00 -2.35 1.76", "Y -2.04 1.17 1.76", "Y 2.04 1.18 1.76", "O -3.83 -0.01 -2.32", "O -1.90 -3.32 2.32", "O 1.93 -3.31 -2.32", "O -1.93 3.31 2.32", "O 1.90 3.33 -2.32", "O 3.83 0.02 2.32", "O -1.93 -3.31 -2.32", "O -3.83 0.02 2.33", "O -1.90 3.33 -2.32", "O 1.90 -3.33 2.33", "O 3.83 -0.02 -2.32", "O 1.93 3.31 2.33"], "highest_saddle": ["Au 0.00 0.00 0.00", "O 1.37 -0.16 1.54", "O -0.55 -1.27 -1.54", "O 1.54 1.85 -0.85", "O -2.37 -0.41 0.85", "Y 1.65 -0.24 -1.96", "Y -0.62 -1.55 1.96", "F -0.77 0.75 2.68", "F -0.26 1.04 -2.68", "Y 1.52 2.06 1.52", "Y -2.54 -0.29 -1.52", "O -0.44 2.99 0.87", "O -2.37 1.88 -0.87", "Y -0.45 3.00 -1.42", "Y -2.38 1.89 1.42", "O 3.23 -1.25 -0.84", "O -0.54 -3.42 0.84", "Y 3.32 -1.31 1.46", "Y -0.52 -3.53 -1.46", "F 1.35 -2.57 2.59", "F 1.55 -2.45 -2.59", "F 3.44 0.94 2.52", "F -2.53 -2.51 -2.52", "F -0.51 -1.40 4.11", "F 1.47 -0.26 -4.11", "F 3.42 0.89 -2.62", "F -2.48 -2.52 2.62"]}, "warnings_in_any_run_including_those_set_aside": {"cutoff_below_recommended": "The cutoff of 420 eV is below the recommended 500 eV.", "neb_end_point": "The last end point is at least 1.060 eV higher than another geometry on the same side of the energy maximum, so the barrier from this end point is underestimated.", "barrier_in_doubt": "The path is highest at an end point, so it has no barrier, to the accuracy of force_tolerance."}, "run_times": ["a first look at one charge, with several r²SCAN relaxations side by side, in our DFT code (97 atoms): 340 s on 16 vCPUs (AMD EPYC).", "a stretch of the search, which is many r²SCAN relaxations and elastic bands, in our DFT code, 3 runs (97 to 289 atoms): 1,059 to 6,647 s each on 16 vCPUs (AMD EPYC).", "r²SCAN single point, in our DFT code, 2 runs (97 atoms): 21 to 25 s each on 16 vCPUs (AMD EPYC).", "r²SCAN single point, at the higher cutoff and on the finer mesh, in our DFT code, 2 runs (289 atoms): 107 to 111 s each on 16 vCPUs (AMD EPYC).", "relaxations in r²SCAN and then in HSE06, in our DFT code (97 atoms): 159 s on 16 vCPUs (AMD EPYC).", "elastic bands in r²SCAN and then in HSE06, with their ends' relaxations, in our DFT code (97 atoms): 412 s on 16 vCPUs (AMD EPYC).", "HSE06 single point, in our DFT code (97 atoms): 78 s on 16 vCPUs (AMD EPYC).", "r²SCAN single points that test a closed shell against spin-polarised states, in our DFT code, 3 runs (97 to 289 atoms): 61 to 281 s each on 16 vCPUs (AMD EPYC)."]}